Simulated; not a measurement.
{"formula": "Y2O2(CO3)", "space_group": "Cmcm", "property": "lattice thermal conductivity", "of": {"temperature_K": 300}, "method": {"name": "the phonons' Boltzmann equation with three-phonon, four-phonon and isotope scattering, and wave-like tunnelling between branches, on forces from r²SCAN", "program": "The DFT code, phono3py 4.13 and FourPhonon 1.3, with our own scripts for the force constants", "known_error": "In our test of r²SCAN near 300 K on 7 crystals with such strongly damped phonons, it was typically a factor of 1.4 from the measured value, and mostly too low."}, "notes": ["The crystal is taken as perfectly ordered, and any mixing of its elements on one kind of site, as in a solid solution, would usually lower the conductivity, and greatly if their masses differ widely.", "The conductivity is a mean over directions, for the perfect lattice as it is at 0 K, whether or not that survives to this temperature.", "The force constants were fitted to the forces in 86 randomly displaced supercells, with Born charges found by perturbation theory with r²SCAN.", "The strongest bonds set the cubic forces' share, which says little of a loosely held atom.", "The carriers' medians are weighted by the heat that each mode carries, and that of the free path needn't be the product of the other two. These medians follow whichever modes still carry the heat, so more scattering can raise them.", "Branches are counted from the lowest at each wavevector.", "The phonons' mesh has 462 wavevectors, and a listed mode's share of the heat is that of all its equivalent wavevectors together. The modes nearest Γ also stand for the longer waves that the mesh misses, so their shares, and those of the lowest frequencies, depend on the mesh.", "Tunnelling between branches is in the conductivity, and is left out of the shares of the heat and of the medians.", "An element's sites are numbered in the order in which the structure lists them.", "Wavevectors q are in the reciprocal axes of the conventional cell.", "The remaining notes are on the crystal's structure and ground state.", "The gap in r²SCAN is typically 20 to 30% too narrow, by our tests."], "caution": "Some of these results are doubtful; see the notes after them.", "structure": {"cell": {"a": 3.766, "b": 6.834, "c": 15.062}, "sites": [["Y", "8f", 0, 0.1654, 0.0933], ["C", "4c", 0, 0.428, 0.25], ["O", "4c", 0, 0.2425, 0.25], ["O", "8f", 0, 0.1633, 0.5576], ["O", "8f", 0, 0.4837, 0.6744]], "relaxed_in": "r²SCAN", "starting_structure": "a calculated one, made by putting other elements into a structure from the Materials Project or the Crystallography Open Database and relaxing it with the learned potential PET-OMat"}, "values": {"conductivity_W_per_m_K": 3.9, "conductivity_by_axis_W_per_m_K": {"a": 3.9, "b": 3.4, "c": 4.3}, "isotopically_pure_conductivity_W_per_m_K": 3.9, "conductivity_in_100_nm_grains_W_per_m_K": 2.9, "conductivity_by_axis_within_one_100_nm_grain_W_per_m_K": {"a": 3.0, "b": 2.6, "c": 3.1}, "frequency_below_which_heat_is_carried_in_100_nm_grains_cm-1": {"50%": 87, "90%": 240}, "percent_of_heat_by_the_lowest_three_branches_in_100_nm_grains": 42, "lattice_thermal_diffusivity_mm2_per_s": 1.6, "isochoric_heat_capacity_MJ_per_m3_K": 2.37, "heat_carriers": {"median_free_path_nm": 22, "median_speed_km_per_s": 3.4, "median_lifetime_ps": 5.3, "percent_of_heat_capacity_that_carries_half_the_heat": 0.61}, "frequency_below_which_heat_is_carried_cm-1": {"50%": 73, "90%": 196}, "percent_of_heat_by_frequency_cm-1": {"0 to 50": 31, "50 to 100": 35, "100 to 150": 16, "150 to 200": 8, "200 to 250": 3, "250 to 300": 2, "300 to 350": 1, "over 350": 4}, "percent_of_heat_by_branch": {"1": 17, "2": 18, "3": 16, "4": 13, "5": 13, "6": 3, "7 to 48": 21}, "modes_that_carry_the_most_heat": [{"branch": 4, "at": "q = (0, 0, 1/3)", "equivalent_wavevectors": 2, "frequency_cm-1": 57, "speed_km_per_s": 7.7, "lifetime_ps": 14, "percent_of_heat": 4.1}, {"branch": 3, "at": "q = (0, 1/7, 0)", "equivalent_wavevectors": 2, "frequency_cm-1": 43, "speed_km_per_s": 6.2, "lifetime_ps": 20, "percent_of_heat": 3.4}, {"branch": 3, "at": "q = (1/11, 0, 0)", "equivalent_wavevectors": 2, "frequency_cm-1": 51, "speed_km_per_s": 6.3, "lifetime_ps": 15, "percent_of_heat": 3.2}, {"branch": 3, "at": "q = (1/11, 1/7, 0)", "equivalent_wavevectors": 4, "frequency_cm-1": 67, "speed_km_per_s": 6.0, "lifetime_ps": 10, "percent_of_heat": 3.1}, {"branch": 5, "at": "q = (1/11, 1/7, 1/3)", "equivalent_wavevectors": 8, "frequency_cm-1": 87, "speed_km_per_s": 6.1, "lifetime_ps": 5.1, "percent_of_heat": 2.8}, {"branch": 5, "at": "q = (0, 1/7, 1/3)", "equivalent_wavevectors": 4, "frequency_cm-1": 76, "speed_km_per_s": 7.0, "lifetime_ps": 6.1, "percent_of_heat": 2.5}, {"branch": 5, "at": "q = (1/11, 0, 1/3)", "equivalent_wavevectors": 4, "frequency_cm-1": 73, "speed_km_per_s": 6.4, "lifetime_ps": 7.0, "percent_of_heat": 2.5}, {"branch": 2, "at": "q = (0, 0, 1/3)", "equivalent_wavevectors": 2, "frequency_cm-1": 34, "speed_km_per_s": 4.4, "lifetime_ps": 25, "percent_of_heat": 2.5}], "heat_capacity_weighted_anharmonic_linewidth_percent_of_frequency": 5.2, "cubic_forces_at_classical_thermal_displacements_percent_of_harmonic": 13, "four_phonon_percent_of_heat_carrying_phonons_scattering": 13, "tunnelling_percent_of_conductivity": 11}, "ground_state": {"method": "r²SCAN", "program": "dft", "energy_above_hull_meV_per_atom": 32, "magnetic_order": "none"}, "notes_on_the_results": {"notes": ["The conductivity would be 17% higher without four-phonon scattering, and 1% higher in the relaxation-time approximation.", "Our own correction for the longest sound waves, which phono3py's mesh samples poorly, gives 15% of the conductivity.", "The grains' walls are taken to scatter every phonon. The conductivity in grains includes 0.41 W/(m K) of tunnelling, which was calculated again with the walls' scattering added to the modes' widths. The values by axis within one grain include tunnelling.", "Tunnelling isn't calculated again for the mean values without four-phonon scattering and with one isotope of each element, but is held at 0.41 W/(m K).", "By the fitted force constants, the lowest optical mode at Γ is 58 cm⁻¹, moving the atoms mostly along a, with 83% of its kinetic energy on Y and 17% on O (12% on O2); and the lowest mode of the waves that double the cell, at q = (0, 0, 1/2), is 38 cm⁻¹, moving the atoms mostly along a, with 71% of its kinetic energy on Y and 26% on O (12% on O2). Under 40 cm⁻¹ the fit can be off by tens of cm⁻¹, and can hide a weak instability. A mode can be low because its atoms are heavy, so these shares needn't show which atom is held most loosely.", "At 300 K its phonons are strongly damped. Heat then also shifts their frequencies, which is left out, and can change the value by a third or more.", "A separate calculation of its harmonic spectrum, by frozen waves, found no imaginary mode at its own wavevectors.", "The remaining notes are on the crystal's structure and ground state.", "The crystal lies 32 meV per atom above another structure of this formula, one built by analogy with a form of La₂CO₅, in space group C2/c."]}, "run_times": {"this_property": ["Drawing of randomly displaced supercells: 2 s on 4 vCPUs (AMD EPYC).", "r²SCAN single point, 56 runs: from 7 s (80 atoms, 4 k-points) to 15 s (80 atoms, 10 k-points) on 16 vCPUs (AMD EPYC), summing to 9.2 min.", "r²SCAN single point, 34 runs: from 13 s (48 atoms, 4 k-points) to 21 s (64 atoms, 4 k-points) on 4 vCPUs (AMD EPYC), summing to 9.3 min.", "r²SCAN DFPT permittivity and Born charges with their ground state (16 atoms, 48 k-points, further k-points of its own for the field's response): 11 s on 16 vCPUs (AMD EPYC).", "phono3py and FourPhonon, phonon Boltzmann transport with three-phonon scattering and randomly sampled four-phonon processes, after a fit of force constants to given forces (16 atoms, 462 three-phonon q-points): 4.2 min on 16 vCPUs (AMD EPYC).", "Together these used 4.2 vCPU-hours."]}}